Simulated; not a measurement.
{"title": "H₂(g) + Cl* → H* + HCl(g), at a surface Si atom on Cl-covered Si(001)-2×1, with one Ge atom just under the site", "sort": "exchange with a surface group", "process": "epitaxy on Si from the vapour, or its doping, pretreatment or contamination", "equation": "H₂(g) + Cl* → H* + HCl(g)", "surface": "Cl-covered Si(001)-2×1, with one Ge atom just under the site: rows of dimers, eight to a cell. Each dangling bond bears Cl. The site is a surface Si atom. In the equation, * marks a group on the surface.", "molecules": ["hydrogen"], "series": [{"series": "exchange with a surface group, as a guest atom changes (reaction: H₂(g) + Cl* → H* + HCl(g); crystal: Si; face: (001)-2×1; cover of the other sites: Cl; at a surface Si atom)", "what_changes": "a guest atom", "here": "with one Ge atom just under the site"}, {"series": "exchange with a surface group, as the reaction changes (crystal: Si; face: (001)-2×1; cover of the other sites: Cl; a guest atom: with one Ge atom just under the site; at a surface Si atom)", "what_changes": "the reaction", "here": "H₂(g) + Cl* → H* + HCl(g)"}], "method": {"slab": "The slab has 7 atomic layers, and was built at the bulk's r²SCAN+rVV10 lattice constants. Its lowest two layers are held, as is the underside's ending of H. The top's reconstruction and cover were chosen, and weren't tested against others. For this record DFT relaxed all but the 64 held atoms of the slab's 160 (GeSi₁₁₁H₃₂Cl₁₆), in a periodic cell of 15.37 by 15.37 Å at 90° (2.36 nm²) that is 30 Å high.", "dft": "Plane-wave PAW DFT in our DFT code, with a cutoff of 510 eV (around which the plane waves fade out), the single k-point (0.25, 0.25), Gaussian smearing of 0.02 eV and a dipole correction. Each gas is one molecule in a box, at the same cutoff. Structures were converged on r²SCAN+rVV10's own forces, to 0.03 eV/Å unless a doubt says otherwise, by our optimiser, in which a learned potential only chooses the next point. Each energy is then a single point with a search for lower electronic states, magnetic ones included. The values in HSE06-D3(BJ), rev-vdW-DF2, RPBE and ωB97M-V are such single points on r²SCAN+rVV10's structures, and not those methods' own minima or saddles. RPBE has no dispersion term, so can put a state that dispersion binds, as it does a large adsorbed molecule, far too high.", "search": "Paths were searched with the potential PET-MAD (PET-MAD-S 1.6, learned from r²SCAN without spin), with D3(BJ) added. From 1 choice of reacting atoms it relaxed 112 poses with the bonds half made, tried to climb from 16 of them to saddles, and drove the bonds from 10 other starts, and found 26 paths, repeats included. 3 of the lowest paths were then tried in DFT. The record gives one that runs downhill from the gas if there is one, and otherwise the lowest, preferring those without side reactions. Each saddle has a negative curvature in DFT, and was followed down on both sides. A lower path, or another reaction altogether, may exist. Any barrier between the gas and the path's start wasn't searched for in DFT.", "clusters": "A value “on a cluster” is the slab's in ωB97M-V, plus the named method's less ωB97M-V's on H11ClGeSi3, which is cut from each structure around the reacting atoms, with H on its 9 cut bonds. A gas is its own cluster. Those runs are our DFT code's, all-electron and scalar-relativistic, with the functionals in x2c-TZVPPall with added diffuse functions, and with no counterpoise correction. CCSD(T) is on restricted Hartree–Fock orbitals, with a frozen core and frozen natural orbitals, in x2c-TZVPPall, and MP2 adds the step to x2c-QZVPPall with diffuse functions, without extrapolating. Whatever the cluster leaves out, such as most of a molecule's binding by dispersion, stays the hybrid's. As a test of the cut, the change from r²SCAN+rVV10 to ωB97M-V in the barrier differs by 0.05 eV between cluster and slab, or 2% of that value.", "zero_point_terms": "They are harmonic, from the vibrations of 7 atoms at and around the reacting bonds, with all the others held. Each is for r²SCAN+rVV10's own states, and needn't suit a method whose value is between others.", "warnings": "The optimiser's points go through the program's interface for dynamics, which can warn of a trajectory's energy whenever the search jumps to an unrelated structure. A real change of electronic state at a given structure shows against its single point, and is then listed as a doubt."}, "known_errors": ["This sort of step hasn't been checked against measurements. Where 17 of our saddles' energies from the gas were set against experiments, mostly for small molecules on silicon and metals, r²SCAN+rVV10 was off by 0.38 eV on average (70% of their mean size), and too low in 16. On the same structures the error was 0.30 eV (55%) in rev-vdW-DF2, 0.28 eV (51%) in RPBE.", "In 94 random steps of this kind, a second search with two to four times the tries found a path more than 0.1 eV lower, or one with no barrier, in 6, where barriers averaged 1.0 eV. Six slower ones hadn't ended, and neither search can find a mechanism that wasn't among its routes.", "On our structures, mostly of non-metals, VASP's single points repeated 133 of r²SCAN+rVV10's barriers to 0.008 eV on average (1% of their mean size), and 159 reaction energies to 0.012 eV (1%). A finer k-mesh moved such values by under 0.01 eV on average (under 1%), and by 0.17 eV at most.", "Energies are electronic ones, extrapolated to no smearing, with no zero-point, thermal or entropy terms and no spin–orbit coupling. They hold for this slab and coverage, and the slab's size wasn't varied for this case."], "reacting_bonds": {"site_and_mechanism": "the two bonds swap partners", "bonds_to_form": ["H161–Si11", "H162–Cl159"], "bonds_to_break": ["H161–H162", "Si11–Cl159"]}, "outcome": "One saddle was found on the path.", "values": [{"quantity": "barrier", "definition": "The energy of the saddle less that of the path's start.", "eV": {"r²SCAN+rVV10": 2.01, "CCSD(T) on a cluster": 2.19, "HSE06-D3(BJ)": 2.01, "rev-vdW-DF2": 1.97, "RPBE": 2.36, "ωB97M-V": 2.11}, "agreement": "The slab's 4 methods with dispersion span 0.14 eV, or 7% of r²SCAN+rVV10's value.", "zero_point_term_to_add_eV": {"r²SCAN+rVV10": 0.04}}, {"quantity": "saddle's energy from the gas", "definition": "The energy of the saddle less that of the reactants apart. It's negative where the saddle lies below the gas's level.", "eV": {"r²SCAN+rVV10": 1.98, "CCSD(T) on a cluster": 2.16, "HSE06-D3(BJ)": 1.96, "rev-vdW-DF2": 1.93, "RPBE": 2.36, "ωB97M-V": 2.07}, "agreement": "The slab's 4 methods with dispersion agree on the sign, and span 0.14 eV, or 7% of r²SCAN+rVV10's value. RPBE, without dispersion, has the same sign as r²SCAN+rVV10.", "zero_point_term_to_add_eV": {"r²SCAN+rVV10": 0.08}}, {"quantity": "reverse barrier", "definition": "The energy of the saddle less that of the path's end.", "eV": {"r²SCAN+rVV10": 1.34, "CCSD(T) on a cluster": 1.59, "HSE06-D3(BJ)": 1.39, "rev-vdW-DF2": 1.29, "RPBE": 1.82, "ωB97M-V": 1.48}, "agreement": "The slab's 4 methods with dispersion span 0.19 eV, or 14% of r²SCAN+rVV10's value.", "zero_point_term_to_add_eV": {"r²SCAN+rVV10": -0.03}}, {"quantity": "adsorption energy", "definition": "The energy of the path's start less that of the reactants apart. It's negative where the gas binds, before it reacts. Only places near the reacting sites were searched.", "eV": {"r²SCAN+rVV10": -0.03, "CCSD(T) on a cluster": -0.04, "HSE06-D3(BJ)": -0.05, "rev-vdW-DF2": -0.04, "RPBE": 0.01, "ωB97M-V": -0.04}, "agreement": "The slab's 4 methods with dispersion agree on the sign, and span 0.02 eV.", "zero_point_term_to_add_eV": {"r²SCAN+rVV10": 0.04}}, {"quantity": "reaction energy", "definition": "The energy of the products apart less that of the reactants apart. It's negative where the step releases energy. The surface after was relaxed from this path's end, and may not be in its lowest form.", "eV": {"r²SCAN+rVV10": 0.79, "CCSD(T) on a cluster": 0.71, "HSE06-D3(BJ)": 0.76, "rev-vdW-DF2": 0.78, "RPBE": 0.51, "ωB97M-V": 0.73}, "agreement": "The slab's 4 methods with dispersion agree on the sign, and span 0.06 eV, or 8% of r²SCAN+rVV10's value. RPBE, without dispersion, has the same sign as r²SCAN+rVV10.", "zero_point_term_to_add_eV": {"r²SCAN+rVV10": 0.08}}, {"quantity": "reaction energy before anything leaves", "definition": "The energy of the path's end less that of the reactants apart.", "eV": {"r²SCAN+rVV10": 0.65, "CCSD(T) on a cluster": 0.56, "HSE06-D3(BJ)": 0.58, "rev-vdW-DF2": 0.63, "RPBE": 0.55, "ωB97M-V": 0.59}, "agreement": "The slab's 4 methods with dispersion agree on the sign, and span 0.07 eV, or 11% of r²SCAN+rVV10's value. RPBE, without dispersion, has the same sign as r²SCAN+rVV10.", "zero_point_term_to_add_eV": {"r²SCAN+rVV10": 0.11}}, {"quantity": "desorption energy of what leaves", "definition": "The energy of the products apart less that of the path's end. It includes the surface's relaxation afterwards, and no barrier to it was searched for.", "eV": {"r²SCAN+rVV10": 0.14, "CCSD(T) on a cluster": 0.14, "HSE06-D3(BJ)": 0.18, "rev-vdW-DF2": 0.15, "RPBE": -0.04, "ωB97M-V": 0.14}, "agreement": "The slab's 4 methods with dispersion agree on the sign, and span 0.04 eV, or 29% of r²SCAN+rVV10's value. RPBE, without dispersion, has the opposite sign to r²SCAN+rVV10.", "zero_point_term_to_add_eV": {"r²SCAN+rVV10": -0.03}}], "rate_constants": {"about": "log₁₀ of rates in s⁻¹ over one saddle at one site, by harmonic transition-state theory. Each takes its method's energies, and r²SCAN+rVV10's quantum vibrations of the atoms that the zero-point terms cover, with those under 50 cm⁻¹ raised to that. The spread is that of the methods with dispersion. It isn't the whole error, since tunnelling, other paths, anharmonic motion and the other atoms' entropy are left out. None is given where a barrier is too low for the theory, or from a molecule that the method binds by under 3kT. They haven't been checked against measurements, and aren't rates of growth or etching.", "tables": [{"of": "From the gas over the saddle. It's for a free site and an ideal gas at 1 Torr, and holds while adsorbed molecules mostly desorb again. None is given where they would mostly fill the site.", "rates": [{"celsius": 400, "log10_per_second": {"r²SCAN+rVV10": -10.8, "CCSD(T) on a cluster": -12.1, "HSE06-D3(BJ)": -10.7, "rev-vdW-DF2": -10.4, "RPBE": -13.7, "ωB97M-V": -11.5}, "spread_in_decades": 1.7}, {"celsius": 600, "log10_per_second": {"r²SCAN+rVV10": -7.3, "CCSD(T) on a cluster": -8.3, "HSE06-D3(BJ)": -7.2, "rev-vdW-DF2": -7.0, "RPBE": -9.5, "ωB97M-V": -7.9}, "spread_in_decades": 1.3}, {"celsius": 800, "log10_per_second": {"r²SCAN+rVV10": -5.1, "CCSD(T) on a cluster": -6.0, "HSE06-D3(BJ)": -5.1, "rev-vdW-DF2": -4.9, "RPBE": -6.9, "ωB97M-V": -5.6}, "spread_in_decades": 1.1}, {"celsius": 1000, "log10_per_second": {"r²SCAN+rVV10": -3.6, "CCSD(T) on a cluster": -4.3, "HSE06-D3(BJ)": -3.6, "rev-vdW-DF2": -3.4, "RPBE": -5.1, "ωB97M-V": -4.0}, "spread_in_decades": 0.9}]}]}, "states": {"about": "All of these are r²SCAN+rVV10's, unless a key names another method. An atom's number is its place in the cell, and a bonded neighbour is any atom within about 1.3 times the sum of the covalent radii, which at a saddle can be a mere contact. Energies count from the surface before the step, with any arriving gas far away. An imaginary wavenumber is from DFT's curvature along a direction that the optimiser's model gave, so its size is a lower limit. Stiff vibrations are the harmonic ones above 1300 cm⁻¹, of the atoms around the reacting bonds alone. Bader's charges are left out where their basins were doubtful, and on a slab with covalent bonds between like atoms, where their signs can mislead. Löwdin's are on another scale, and are too positive by the electrons that their orbitals miss, as their mean shows. A slab's gap and edges are those of the whole thin slab at its k-points, surface states and underside included, so they aren't the material's own. Those points omit Γ, so they can overstate even the slab's gap, and serve only to compare states. Where a molecule has no bound empty level, its LUMO is a state of its box. The dipole is the whole cell's, and is positive where its positive end is on top.", "in_order": [{"state": "the surface before the step", "is": "a minimum", "lengths_Å": {"Si11–Cl159": 2.06}, "bonded_neighbours_Å": {"Si11": "Cl159 2.06, Si27 2.35, Si12 2.42, Ge23 2.39", "Cl159": "Si11 2.06"}, "loewdin_charges_e": {"Si11": 0.4, "Cl159": -0.19, "mean of all atoms": 0.04}, "gap_eV": {"r²SCAN+rVV10": 1.84, "HSE06-D3(BJ)": 2.31}, "band_edges_from_the_vacuum_eV": {"r²SCAN+rVV10": {"highest_filled": -6.37, "lowest_empty": -4.52}, "HSE06-D3(BJ)": {"highest_filled": -6.71, "lowest_empty": -4.4}}, "dipole_e_Å": -1.18}, {"state": "the arriving gas", "is": "a molecule of H₂", "lengths_Å": {"H161–H162": 0.74}, "stiff_vibrations_per_cm": [4431], "bonded_neighbours_Å": {"H161": "H162 0.74", "H162": "H161 0.74"}, "loewdin_charges_e": {"H161": 0.04, "H162": 0.04, "mean of all atoms": 0.04}, "homo_lumo_gap_eV": {"r²SCAN+rVV10": 10.91, "HSE06-D3(BJ)": 11.48}}, {"state": "the path's start", "is": "a minimum", "energy_eV": -0.03, "lengths_Å": {"H161–Si11": 4.91, "H162–Cl159": 3.44, "H161–H162": 0.74, "Si11–Cl159": 2.06}, "stiff_vibrations_per_cm": [4413], "bonded_neighbours_Å": {"Si11": "Cl159 2.06, Si27 2.35, Si12 2.42, Ge23 2.39", "Cl159": "Si11 2.06", "H161": "H162 0.74", "H162": "H161 0.74"}, "loewdin_charges_e": {"Si11": 0.4, "Cl159": -0.19, "H161": 0.04, "H162": 0.04, "mean of all atoms": 0.04}, "gap_eV": {"r²SCAN+rVV10": 1.84, "HSE06-D3(BJ)": 2.31}, "dipole_e_Å": -1.18}, {"state": "the saddle", "is": "a saddle", "energy_eV": 1.98, "lengths_Å": {"H161–Si11": 1.7, "H162–Cl159": 1.75, "H161–H162": 0.9, "Si11–Cl159": 2.63}, "angles_deg": {"H162–H161–Si11": 84, "Cl159–Si11–H161": 71, "H161–H162–Cl159": 161, "Si11–Cl159–H162": 44}, "imaginary_wavenumber_per_cm": 661, "stiff_vibrations_per_cm": [1420, 2369], "bonded_neighbours_Å": {"Si11": "H161 1.70, H162 1.84, Si27 2.33, Si12 2.42, Ge23 2.37, Cl159 2.63", "Cl159": "Si11 2.63", "H161": "H162 0.90, Si11 1.70", "H162": "H161 0.90, Si11 1.84"}, "loewdin_charges_e": {"Si11": 0.38, "Cl159": -0.42, "H161": 0.04, "H162": 0.21, "mean of all atoms": 0.04}, "gap_eV": {"r²SCAN+rVV10": 1.81, "HSE06-D3(BJ)": 2.28}, "dipole_e_Å": -1.13}, {"state": "the path's end", "is": "a minimum", "energy_eV": 0.65, "lengths_Å": {"H161–Si11": 1.49, "H162–Cl159": 1.28, "H161–H162": 2.83, "Si11–Cl159": 4.44}, "stiff_vibrations_per_cm": [2192, 2880], "bonded_neighbours_Å": {"Si11": "H161 1.49, Si27 2.35, Si12 2.41, Ge23 2.39", "Cl159": "H162 1.28", "H161": "Si11 1.49", "H162": "Cl159 1.28"}, "loewdin_charges_e": {"Si11": 0.18, "Cl159": -0.2, "H161": -0.02, "H162": 0.26, "mean of all atoms": 0.04}, "gap_eV": {"r²SCAN+rVV10": 1.85, "HSE06-D3(BJ)": 2.31}, "dipole_e_Å": -1.27}, {"state": "the surface after the step", "is": "a minimum", "lengths_Å": {"H161–Si11": 1.49}, "stiff_vibrations_per_cm": [2191], "bonded_neighbours_Å": {"Si11": "H161 1.49, Si27 2.35, Si12 2.41, Ge23 2.39", "H161": "Si11 1.49"}, "loewdin_charges_e": {"Si11": 0.18, "H161": -0.02, "mean of all atoms": 0.04}, "gap_eV": {"r²SCAN+rVV10": 1.85, "HSE06-D3(BJ)": 2.31}, "band_edges_from_the_vacuum_eV": {"r²SCAN+rVV10": {"highest_filled": -6.33, "lowest_empty": -4.49}, "HSE06-D3(BJ)": {"highest_filled": -6.67, "lowest_empty": -4.35}}, "dipole_e_Å": -1.13}, {"state": "the leaving gas", "is": "a molecule of HCl", "lengths_Å": {"H162–Cl159": 1.28}, "stiff_vibrations_per_cm": [2971], "bonded_neighbours_Å": {"Cl159": "H162 1.28", "H162": "Cl159 1.28"}, "loewdin_charges_e": {"Cl159": -0.19, "H162": 0.28, "mean of all atoms": 0.05}, "homo_lumo_gap_eV": {"r²SCAN+rVV10": 7.77, "HSE06-D3(BJ)": 8.29}}]}, "structures": {"about": "Positions in Å of the reacting groups and the atoms that hold them, with the vacuum along +z. The slab is periodic in its plane, so two bonded atoms may be printed a cell apart. The minima and saddles are r²SCAN+rVV10's.", "the path's start": "Si11 8.42 7.72 15.01; Si12 10.83 7.69 14.99; Ge23 7.76 5.77 13.80; Si27 7.78 9.62 13.77; Cl159 7.73 7.72 16.95; H161 9.88 9.42 19.38; H162 9.16 9.49 19.54", "the saddle": "Si11 8.44 7.72 14.86; Si12 10.85 7.69 14.93; Ge23 7.77 5.73 13.77; Si27 7.80 9.65 13.73; Cl159 6.04 7.85 15.94; H161 8.58 7.75 16.56; H162 7.68 7.79 16.54", "the path's end": "Si11 8.41 7.73 15.04; Si12 10.81 7.70 14.99; Ge23 7.76 5.78 13.81; Si27 7.79 9.61 13.77; Cl159 6.76 6.76 19.05; H161 7.90 7.74 16.44; H162 7.00 5.77 18.26"}, "run_times": ["relaxations with the learned potential PET-MAD and D3(BJ) (160 atoms): 27 s on 8 vCPUs (AMD EPYC).", "search for the step's paths with the learned potential PET-MAD and D3(BJ) (162 atoms): 1,516 s on 16 vCPUs (AMD EPYC).", "r²SCAN+rVV10 relaxation in our DFT code, with the learned potential PET-MAD choosing the steps, 5 runs (160 to 162 atoms): 75 to 141 s each on 16 vCPUs (AMD EPYC, Intel Xeon).", "r²SCAN+rVV10 single point in our DFT code, with a search for lower electronic states, 8 runs (160 to 162 atoms): 128 to 195 s each on 16 vCPUs (AMD EPYC).", "r²SCAN+rVV10 relaxation of a molecule in our DFT code, with the learned potential PET-MAD choosing the steps, 2 runs (2 atoms): 14 to 15 s each on 8 vCPUs (AMD EPYC, Intel Xeon).", "r²SCAN+rVV10 single point of a molecule in our DFT code, with a search for lower electronic states, 2 runs (2 atoms): 17 to 18 s each on 8 vCPUs (AMD EPYC).", "r²SCAN+rVV10 search for saddles and their ends in our DFT code, with the learned potential PET-MAD choosing the steps (162 atoms): 1,264 s on 16 vCPUs (AMD EPYC).", "rev-vdW-DF2 single point of a molecule in our DFT code, with a search for lower electronic states, 2 runs (2 atoms): 9 to 18 s each on 8 vCPUs (AMD EPYC).", "RPBE single point of a molecule in our DFT code, with a search for lower electronic states, 2 runs (2 atoms): 6 to 8 s each on 8 vCPUs (AMD EPYC).", "HSE06-D3(BJ) single point of a molecule in our DFT code, with a search for lower electronic states, 2 runs (2 atoms): 9 to 19 s each on 8 vCPUs (AMD EPYC).", "ωB97M-V single point of a molecule in our DFT code, with a search for lower electronic states, 2 runs (2 atoms): 22 to 52 s each on 8 vCPUs (AMD EPYC).", "rev-vdW-DF2 single point in our DFT code, with a search for lower electronic states (160 atoms): 135 s on 16 vCPUs (AMD EPYC).", "RPBE single point in our DFT code, with a search for lower electronic states (160 atoms): 88 s on 16 vCPUs (AMD EPYC).", "HSE06-D3(BJ) single point in our DFT code, with a search for lower electronic states (160 atoms): 26 s on one H100.", "ωB97M-V single point in our DFT code, with a search for lower electronic states (160 atoms): 86 s on one H200.", "rev-vdW-DF2 single points on 4 structures in our DFT code, with a search for lower electronic states (162 atoms): 499 s on 16 vCPUs (AMD EPYC).", "RPBE single points on 4 structures in our DFT code, with a search for lower electronic states (162 atoms): 370 s on 16 vCPUs (AMD EPYC).", "HSE06-D3(BJ) single points on 4 structures in our DFT code, with a search for lower electronic states (162 atoms): 97 s on one H200.", "ωB97M-V single points on 4 structures in our DFT code, with a search for lower electronic states (162 atoms): 335 s on one H200.", "r²SCAN+rVV10 force constants by finite differences in our DFT code, 5 runs (160 to 162 atoms): 656 to 1,078 s each on 16 vCPUs (AMD EPYC).", "r²SCAN+rVV10 force constants by finite differences in our DFT code, 2 runs (2 atoms): 22 s each on 8 vCPUs (AMD EPYC).", "single points of a molecule or a capped cluster in HSE06-D3(BJ), ωB97M-V, r²SCAN+rVV10, in a triple-zeta basis, in our DFT code, 7 runs (2 to 16 atoms): 5 to 16 s each on 8 vCPUs (AMD EPYC).", "CCSD(T) of a molecule or a capped cluster in a triple-zeta basis, with MP2 in a quadruple-zeta one, in our DFT code, 4 runs (14 to 16 atoms): 45 to 65 s each on 16 vCPUs (AMD EPYC).", "CCSD(T) of a molecule or a capped cluster in a triple-zeta basis, with MP2 in a quadruple-zeta one, in our DFT code, 3 runs (2 to 14 atoms): 5 to 52 s each on 8 vCPUs (AMD EPYC)."]}